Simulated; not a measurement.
{"formula": "V6Cr5Mn", "space_group": "Immm", "property": "magnetic moments under pressure", "method": {"name": "r²SCAN, from cells of slightly less and more volume with the shape and atoms relaxed, at 0 K", "program": "dft", "known_error": "In our tests of r²SCAN on three strongly magnetic metals, the net moment's fall with pressure was within 12% of the measured one in two of them, but three times too small in YFe₂, and in 29 crystals whose d ln m/d ln V was 1 or more, another meta-GGA found no magnetic order in half, and typically differed by a factor of two in the rest."}, "notes": ["r²SCAN can give V, Cr or Mn moments that are too large, or that the real metal lacks, and may then make it far too soft. In one test, on ten metals in which a third or more of the atoms were of those elements and had at least 1 μB, three bulk moduli were 24 to 43% below the measured ones, and the rest within 18%.", "The remaining notes are on the crystal's structure and ground state.", "r²SCAN puts the magnetic metals Cr, Fe and Co too low in energy beside many of their compounds, so one that has been made can seem unstable, most of all where that element is among its competing phases.", "r²SCAN can give a metal moments that are too large, or that the real one lacks, and can choose the wrong order."], "values": {"log_moment_slope_with_log_volume": 3.78, "hydrostatic_bulk_modulus_GPa": 130}, "structure": {"cell": {"a": 4.161, "b": 5.88, "c": 12.47}, "sites": [["V", "4g", 0, 0.2497, 0], ["V", "8l", 0, 0.2503, 0.3331], ["Cr", "2b", 0, 0.5, 0.5], ["Cr", "4i", 0, 0, 0.1666], ["Cr", "4j", 0.5, 0, 0.334], ["Mn", "2c", 0.5, 0.5, 0]], "relaxed_in": "r²SCAN", "starting_structure": "a calculated one from the Alexandria database"}, "ground_state": {"method": "r²SCAN", "program": "dft", "energy_above_hull_meV_per_atom": 17, "magnetic_order": "ferrimagnetic"}, "notes_on_the_results": {"notes": ["With 2% less and more volume (steps of 0.02 in ln V), and the shape and atoms relaxed, in the same magnetic order, the pressure changes by +2.75 and −2.46 GPa, which is a bulk modulus of 130 GPa. Each 1% of volume changes a by 0.34%, b by 0.34% and c by 0.32%.", "The integral of the spin density's size, which is 1.57 μB per atom, changes by −7.71% when squeezed and by +7.41% when stretched, so d ln m/d ln V is 3.78. The net moment changes by −0.081 and +0.067 μB per formula unit."]}, "run_times": {"this_property": ["r²SCAN relaxation in a fixed cell, 6 runs (12 atoms, 560 k-points, spin-polarised): from 18 s (1 step) to 64 s (3 steps) on 16 vCPUs, summing to 3.6 min."]}}